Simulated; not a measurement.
{"material": "amorphous Ta₀.₉Al₀.₁O₂.₀₆N₀.₂₃ on GaN", "family": "amorphous insulators on GaN and silicon carbide", "design": {"channel": "GaN", "host": "Ta", "guest": "Al", "share": 0.1, "nitrogen": 0.1}, "what": "one cell of amorphous Ta₀.₉Al₀.₁O₂.₀₆N₀.₂₃", "formula": "Al3Ta28N7O64", "method": "Quenched from the melt with the learned potential PET-MAD, which also gave the vibrations, and relaxed with its cell in r²SCAN (our DFT code). The gap with vibrations is from one snapshot, so its difference from the gap at rest is noisy. A gap is at Γ. It passes over one filled level for every 20 anions, and up to as many empty ones that are spread over fewer than ten atoms. The optical permittivity is from r²SCAN in VASP.", "check_against_measurements": {"summary": "Barriers for holes were compared with 18 photoemission values from three groups, mostly of simple oxides on GaN. A change of insulator within one group's values was 0.63 eV off, against 1.03 eV for predicting no change, but among the metal oxides alone it was hardly better than predicting no change. Barriers for electrons failed the same check (1.6 eV off, no better than no change), and oxynitrides, the interface's own dipole and the other properties are unchecked.", "properties": {"barrier for holes": {"bar": "missed, with an error in a change of 0.63 eV, where 0.5 was allowed and predicting no change gives 1.03", "least_change_taken_as_resolved": "0.65 eV"}}, "failed": {"barrier for electrons": "an error in a change of 1.63 eV, against a bar of 0.50 and 1.60 for predicting no change"}}, "known_limit": "Against 12 measured cases on GaN and SiC, ten of this method's conduction edges were within about 0.8 eV, as often high as low. MgO's was about 3 eV too low, and that of an oxide of Al and Ti 1.5 eV too high. So a change in the barrier for electrons between insulators was no better than predicting none.", "caveats": ["By our own rule, a cell is partly crystallised if its cations' strongest Bragg peak is over half a perfect crystal's. Glassy ones have 0.15 to 0.4 of it, and some lie between.", "The hybrid's gaps of these glasses can miss those of real films by about 2 eV either way. Silica's is 9.9 eV against a measured 8.9 (Afanas'ev and Stesmans, 2000), and MgO's barriers on GaN are 2.3 eV for holes and 0.1 for electrons, against a measured 1.2 and 2.8 (Supardan and colleagues, 2019)."], "quench_ps": 13.8, "partly_crystallised": false, "density_g_cm3": 6.68, "optical_permittivity_zz": 3.97, "gap_ev": {"r2scan": 3.687, "hse06": 4.599, "dielectric_dependent_pbe0": 5.377, "dielectric_dependent_pbe0_with_vibrations": 5.236}, "cations": {"Al": {"anions_around": 4.0, "median_bond_angstrom": 1.778}, "Ta": {"anions_around": 5.357, "median_bond_angstrom": 1.945}}, "largest_force_left_ev_angstrom": 0.041, "structure_from_learned_potential": {"lattice_angstrom": [[11.59, 0.0, 0.0], [0.0, 11.59, 0.0], [0.0, 0.0, 11.59]], "sites_fractional": [["Al", 0.0324, 0.9534, 0.4293], ["O", 0.2023, 0.2631, 0.4987], ["Ta", 0.6825, 0.4576, 0.1138], ["O", 0.7748, 0.0429, 0.2746], ["Ta", 0.7874, 0.0201, 0.1113], ["O", 0.9546, 0.3132, 0.2472], ["O", 0.3405, 0.4102, 0.2953], ["Ta", 0.2302, 0.6877, 0.5081], ["O", 0.921, 0.6866, 0.9294], ["O", 0.6543, 0.1305, 0.5074], ["N", 0.2166, 0.3718, 0.797], ["Ta", 0.4988, 0.6492, 0.3573], ["O", 0.4, 0.5921, 0.0172], ["O", 0.1443, 0.0558, 0.1815], ["O", 0.5381, 0.4952, 0.3897], ["Ta", 0.0307, 0.238, 0.5295], ["Ta", 0.5001, 0.1029, 0.45], ["Ta", 0.7759, 0.6863, 0.0388], ["Al", 0.2579, 0.484, 0.6942], ["Ta", 0.8155, 0.4128, 0.8611], ["O", 0.9112, 0.8611, 0.7707], ["O", 0.6702, 0.6231, 0.1501], ["O", 0.1823, 0.9364, 0.3978], ["O", 0.5285, 0.9465, 0.851], ["O", 0.9729, 0.8647, 0.3165], ["O", 0.0771, 0.2742, 0.0305], ["O", 0.3159, 0.9561, 0.7788], ["O", 0.6106, 0.5572, 0.5957], ["O", 0.6986, 0.3275, 0.9953], ["Ta", 0.048, 0.2082, 0.1663], ["O", 0.8392, 0.6878, 0.5869], ["O", 0.4903, 0.2063, 0.9378], ["Ta", 0.0263, 0.7284, 0.2529], ["Ta", 0.3399, 0.2866, 0.8782], ["O", 0.8198, 0.0471, 0.6865], ["O", 0.006, 0.109, 0.8564], ["O", 0.1422, 0.7016, 0.3704], ["Ta", 0.274, 0.804, 0.7919], ["Ta", 0.6962, 0.9062, 0.3298], ["O", 0.6068, 0.1251, 0.756], ["Ta", 0.8878, 0.0099, 0.8306], ["O", 0.6585, 0.1175, 0.0853], ["N", 0.4492, 0.0234, 0.5771], ["Ta", 0.088, 0.2675, 0.8479], ["O", 0.7052, 0.8014, 0.9455], ["O", 0.7987, 0.494, 0.7265], ["N", 0.9684, 0.3797, 0.8644], ["O", 0.7703, 0.8996, 0.4731], ["Ta", 0.5979, 0.8053, 0.8193], ["Ta", 0.8448, 0.8425, 0.6136], ["O", 0.3841, 0.1999, 0.7385], ["O", 0.1775, 0.2569, 0.2641], ["N", 0.1247, 0.7675, 0.1186], ["O", 0.5922, 0.6362, 0.8613], ["O", 0.5571, 0.9829, 0.3465], ["Ta", 0.5263, 0.4289, 0.5448], ["O", 0.1234, 0.8166, 0.865], ["O", 0.0091, 0.381, 0.4539], ["O", 0.2862, 0.6086, 0.7846], ["Ta", 0.2588, 0.9933, 0.2712], ["Ta", 0.2948, 0.7236, 0.1091], ["O", 0.9886, 0.8838, 0.553], ["N", 0.7815, 0.5268, 0.9903], ["O", 0.2287, 0.1789, 0.9107], ["O", 0.7579, 0.2578, 0.8059], ["O", 0.3286, 0.8651, 0.198], ["O", 0.6845, 0.8337, 0.6918], ["O", 0.0678, 0.2261, 0.6835], ["Ta", 0.4375, 0.5867, 0.8613], ["O", 0.9618, 0.5772, 0.2947], ["Ta", 0.728, 0.1935, 0.6393], ["Al", 0.7638, 0.5557, 0.594], ["O", 0.2291, 0.571, 0.1412], ["Ta", 0.6455, 0.1835, 0.9283], ["N", 0.3585, 0.1119, 0.3346], ["Ta", 0.8981, 0.44, 0.3461], ["O", 0.3168, 0.7829, 0.9626], ["O", 0.7299, 0.868, 0.1653], ["O", 0.9193, 0.1132, 0.1193], ["Ta", 0.4506, 0.0552, 0.7359], ["O", 0.5242, 0.4352, 0.1331], ["O", 0.0177, 0.1038, 0.4403], ["Ta", 0.2972, 0.2682, 0.3714], ["O", 0.9029, 0.7283, 0.1372], ["O", 0.1877, 0.5503, 0.5756], ["O", 0.4182, 0.6503, 0.2179], ["N", 0.385, 0.6884, 0.4646], ["O", 0.8005, 0.4814, 0.4665], ["O", 0.3214, 0.3544, 0.0398], ["O", 0.7615, 0.416, 0.2441], ["Ta", 0.017, 0.7965, 0.9847], ["O", 0.3883, 0.4496, 0.6177], ["O", 0.6294, 0.3262, 0.617], ["Ta", 0.359, 0.4659, 0.1425], ["O", 0.8648, 0.2465, 0.5727], ["O", 0.9179, 0.9251, 0.9995], ["O", 0.219, 0.7882, 0.6359], ["O", 0.4503, 0.4314, 0.8432], ["O", 0.7585, 0.0472, 0.9244], ["O", 0.6227, 0.7529, 0.3541], ["O", 0.4399, 0.7514, 0.7722], ["O", 0.4582, 0.2723, 0.4588]]}, "structure_after_r2scan": {"lattice_angstrom": [[11.801, 0.045, 0.07], [0.045, 11.551, -0.022], [0.07, -0.022, 11.434]], "sites_fractional": [["Al", 0.0357, 0.9538, 0.43], ["O", 0.198, 0.2693, 0.5006], ["Ta", 0.6834, 0.461, 0.1132], ["O", 0.7686, 0.0455, 0.2748], ["Ta", 0.7897, 0.0236, 0.1106], ["O", 0.9589, 0.3049, 0.2597], ["O", 0.3438, 0.4095, 0.3003], ["Ta", 0.2291, 0.6928, 0.5065], ["O", 0.9251, 0.6833, 0.9281], ["O", 0.6521, 0.129, 0.5031], ["N", 0.2156, 0.3724, 0.7987], ["Ta", 0.4972, 0.6495, 0.3589], ["O", 0.3953, 0.5933, 0.0167], ["O", 0.1436, 0.0499, 0.1891], ["O", 0.5382, 0.4947, 0.3897], ["Ta", 0.0283, 0.2424, 0.5275], ["Ta", 0.4982, 0.1016, 0.4517], ["Ta", 0.7815, 0.6888, 0.0367], ["Al", 0.2582, 0.4864, 0.6946], ["Ta", 0.816, 0.4107, 0.8589], ["O", 0.9064, 0.8584, 0.7704], ["O", 0.6781, 0.6255, 0.1515], ["O", 0.1843, 0.9305, 0.4083], ["O", 0.5305, 0.9452, 0.856], ["O", 0.9801, 0.8679, 0.3139], ["O", 0.0758, 0.2698, 0.0344], ["O", 0.3194, 0.9592, 0.7837], ["O", 0.6088, 0.5572, 0.5984], ["O", 0.6958, 0.3333, 0.9881], ["Ta", 0.0509, 0.2024, 0.1724], ["O", 0.8346, 0.6872, 0.5841], ["O", 0.4911, 0.205, 0.936], ["Ta", 0.0272, 0.7271, 0.2527], ["Ta", 0.3379, 0.2866, 0.8785], ["O", 0.8182, 0.0435, 0.6824], ["O", 0.0066, 0.1085, 0.8518], ["O", 0.1437, 0.6996, 0.3657], ["Ta", 0.2759, 0.8071, 0.7923], ["Ta", 0.6914, 0.9072, 0.3272], ["O", 0.6092, 0.124, 0.755], ["Ta", 0.889, 0.0103, 0.8279], ["O", 0.6619, 0.1232, 0.0844], ["N", 0.4537, 0.0178, 0.5816], ["Ta", 0.0873, 0.2676, 0.8502], ["O", 0.7085, 0.7982, 0.9393], ["O", 0.8018, 0.4913, 0.7224], ["N", 0.9669, 0.3766, 0.8687], ["O", 0.7681, 0.8972, 0.4686], ["Ta", 0.597, 0.8032, 0.8179], ["Ta", 0.8414, 0.8427, 0.6112], ["O", 0.3863, 0.1996, 0.7381], ["O", 0.183, 0.2551, 0.2631], ["N", 0.124, 0.7635, 0.1149], ["O", 0.5881, 0.6346, 0.8616], ["O", 0.5538, 0.9854, 0.3416], ["Ta", 0.5259, 0.4292, 0.5459], ["O", 0.1248, 0.8188, 0.8623], ["O", 0.0046, 0.3905, 0.4625], ["O", 0.2862, 0.6123, 0.7856], ["Ta", 0.2577, 0.9885, 0.2786], ["Ta", 0.2927, 0.7217, 0.1106], ["O", 0.9837, 0.8834, 0.5514], ["N", 0.7809, 0.5283, 0.9866], ["O", 0.2285, 0.1798, 0.9115], ["O", 0.7591, 0.256, 0.8017], ["O", 0.327, 0.8593, 0.2043], ["O", 0.6821, 0.8332, 0.6885], ["O", 0.0629, 0.2328, 0.6825], ["Ta", 0.4358, 0.5873, 0.8593], ["O", 0.9591, 0.577, 0.2948], ["Ta", 0.7274, 0.1913, 0.6342], ["Al", 0.7598, 0.5557, 0.5929], ["O", 0.2323, 0.5683, 0.147], ["Ta", 0.6451, 0.1853, 0.926], ["N", 0.3544, 0.108, 0.3418], ["Ta", 0.8967, 0.4399, 0.3466], ["O", 0.3152, 0.7857, 0.9642], ["O", 0.7315, 0.8701, 0.1609], ["O", 0.9223, 0.1105, 0.1247], ["Ta", 0.4537, 0.0546, 0.7409], ["O", 0.5264, 0.442, 0.133], ["O", 0.0233, 0.1055, 0.4368], ["Ta", 0.296, 0.2683, 0.3748], ["O", 0.9058, 0.7319, 0.1363], ["O", 0.1907, 0.5552, 0.5756], ["O", 0.4175, 0.6474, 0.2194], ["N", 0.3832, 0.6887, 0.4673], ["O", 0.7936, 0.4804, 0.4633], ["O", 0.3262, 0.3532, 0.0428], ["O", 0.7689, 0.4116, 0.2366], ["Ta", 0.0175, 0.7961, 0.9816], ["O", 0.3882, 0.4519, 0.6178], ["O", 0.63, 0.3255, 0.6141], ["Ta", 0.3632, 0.4662, 0.1463], ["O", 0.8622, 0.241, 0.5642], ["O", 0.9189, 0.9259, 0.9967], ["O", 0.2215, 0.7951, 0.6356], ["O", 0.4462, 0.4311, 0.8404], ["O", 0.7618, 0.0501, 0.9233], ["O", 0.615, 0.7569, 0.3532], ["O", 0.4401, 0.7522, 0.7711], ["O", 0.4563, 0.2697, 0.4613]]}, "run_times": ["r²SCAN and HSE06 on the channel's crystal in our DFT code (4 atoms): 11 s on 16 vCPUs (Intel Xeon).", "melt, quench and vibrations of the glass with PET-MAD, 6 runs (102 atoms): 1,990 to 2,367 s each on 4 vCPUs (AMD EPYC).", "r²SCAN relaxation of the glass in our DFT code, 6 runs (102 atoms): 331 to 698 s each on 16 vCPUs (Intel Xeon).", "levels of the glass in our DFT code, once with HSE06 and twice with dielectric-dependent PBE0, 6 runs (102 atoms): 320 to 874 s each on 16 vCPUs (Intel Xeon).", "melt and quench of the insulator on the channel with PET-MAD, 10 runs (282 atoms): 1,051 to 4,393 s each on 16 vCPUs (AMD EPYC, Intel Xeon).", "r²SCAN relaxation of the stack in our DFT code, 10 runs (372 atoms): 509 to 1,894 s each on 16 vCPUs (Intel Xeon)."]}